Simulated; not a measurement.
{"formula": "C7H6CuN4", "space_group": "Cmcm", "property": "lattice thermal conductivity", "of": {"temperature_K": 300}, "method": {"name": "the phonons' Boltzmann equation with three-phonon, four-phonon and isotope scattering but none by spins, and wave-like tunnelling between branches, on forces from r²SCAN+rVV10", "program": "The DFT code, phono3py 4.13 and FourPhonon 1.3, with our own scripts for the force constants", "known_error": "In our tests near 300 K, some in PBEsol, crystals that were too anharmonic for this method or had imaginary modes came out at 0.3 to 4 times the measured value."}, "notes": ["The forces are those of the antiferromagnetic state that was calculated, at 0 K. Heat that the spins carry is left out, and so is their scattering of phonons. That scattering would lower the lattice's part, above all where the spins are disordered. In our test at 300 K, MnF₂, MnO and MnTe, and NiO and Fe₂O₃ with a U, came out at 0.7 to 1.4 times their measured conductivities, but Cr₂O₃ at 3.4 times.", "An element's sites are numbered in the order in which the structure lists them.", "Wavevectors q are in the reciprocal axes of the conventional cell.", "The remaining notes are on the crystal's structure and ground state.", "Without a U, the gap in r²SCAN+rVV10 of a compound with moments on an open d shell can be several times too narrow.", "r²SCAN+rVV10 can choose the wrong magnetic order, or give one to a crystal that really has none."], "caution": "Some of these results are doubtful; see the notes after them.", "values": {"conductivity_W_per_m_K": null}, "structure": {"cell": {"a": 8.863, "b": 11.738, "c": 7.28}, "sites": [["Cu", "4a", 0, 0, 0], ["C", "4c", 0, 0.2652, 0.25], ["C", "8g", 0.1417, 0.3348, 0.25], ["C", "16h", 0.2219, 0.376, 0.0996], ["N", "16h", 0.1576, 0.0645, 0.6576], ["H", "8f", 0, 0.2095, 0.1289], ["H", "16h", 0.1994, 0.3665, 0.5454]], "relaxed_in": "r²SCAN+rVV10", "starting_structure": "a measured one from the Crystallography Open Database"}, "ground_state": {"method": "r²SCAN+rVV10", "program": "dft", "energy_above_hull_meV_per_atom": 271, "magnetic_order": "antiferromagnetic"}, "notes_on_the_results": {"notes": ["The conductivity isn't settled, since the calculation gives its phonons a mean width of 12.5% of their frequencies, which is too wide for the method, whose limit is 8%. That width may be the method's error, since the crystal has stiff bonds, with phonons up to 3225 cm⁻¹, and where such bonds swing, as in a molecular ion, this method can overstate four-phonon scattering. Without four-phonon scattering, whose calculated rates are unsure once they are so high, the mean width would be 1.5%. The fitted force constants give no imaginary phonon.", "Much of the heat would pass by tunnelling between modes, which this method overestimates in a crystal of weakly bound layers, chains or molecules. The solution itself came to 1.83 W/(m K), as a mean over directions. That and the figures below may be far off, and count as no values. In our tests, crystals that were too anharmonic mostly came out at 0.4 to 0.9 times their measured conductivities, but CuI at 4 times. The force constants were fitted to the forces in 40 randomly displaced supercells, with Born charges found by perturbation theory with PBEsol+U, on the crystal as relaxed in that, with a U of 7 eV on Cu.", "By direction, the solution came to 1.98 W/(m K) along a, 0.81 along b and 2.69 along c. The lowest isn't settled, since much of it is tunnelling between modes, which this method overestimates across weakly bound layers or chains.", "The heat capacity is 1.49 MJ/(m³ K). In displacements as large as classical thermal motion's, the cubic forces are 11% of the harmonic ones. The strongest bonds set that figure, which says little of a loosely held atom. Over all the modes, most of which carry little heat, the phonons' widths are on average 12.5% of their frequencies, and would be 1.5% without four-phonon scattering. Four-phonon collisions make 42% of the scattering of those that carry the heat.", "Half of the heat is carried by phonons below 69 cm⁻¹, and nine tenths below 305, in a spectrum that reaches 3225 and whose widest gap runs from 1573 to 2967. Half is carried by free paths of over 3.5 nm, in modes that hold 3.0% of the heat capacity. Half is carried by phonons that are faster than 2.2 km/s, and half by those that live longer than 1.3 ps. These medians follow whichever modes still carry the heat, so more scattering can raise them.", "By frequency, in steps of 50 cm⁻¹ from zero, the shares of the heat are 38, 18, 8, 8, 11, 7 and 6%, with 5% above 350. By branch, counted from the lowest at each wavevector, the first 6 carry 27, 13, 7, 4, 5 and 1%, and the other 102 together 42%.", "These are the 8 modes with the largest shares of the heat on this mesh of 150 wavevectors, each with its number of equivalent wavevectors, its frequency, speed and lifetime, and their joint share: branch 1 at q = (0, 1/3, 0), ×2, 13 cm⁻¹, 1.3 km/s, 50 ps, 3.1%; branch 2 at q = (0, 0, 1/5), ×2, 34 cm⁻¹, 3.6 km/s, 6.4 ps, 3.0%; branch 1 at q = (2/5, 1/3, 1/5), ×8, 36 cm⁻¹, 2.8 km/s, 4.3 ps, 2.9%; branch 1 at q = (1/5, 0, 0), ×2, 7 cm⁻¹, 1.6 km/s, 39 ps, 2.7%; branch 1 at q = (1/5, 0, 1/5), ×4, 22 cm⁻¹, 2.1 km/s, 10 ps, 2.6%; branch 1 at q = (0, 1/3, 1/5), ×4, 23 cm⁻¹, 1.6 km/s, 16 ps, 2.6%; branch 3 at q = (0, 1/3, 0), ×2, 32 cm⁻¹, 3.2 km/s, 6.8 ps, 2.6%; branch 1 at q = (1/5, 1/3, 0), ×4, 24 cm⁻¹, 2.2 km/s, 7.7 ps, 2.1%. The modes nearest Γ also stand for the longer waves that the mesh misses, so their shares, and those of the lowest frequencies, depend on the mesh. The four-phonon rates are sampled at random, so the lifetime and share of a mode that is scattered mostly that way can be far off.", "It would be 98% higher without four-phonon scattering, the same with one isotope of each element, and the same by relaxation times, which treat every collision as resisting the flow. The rise without four-phonon scattering is more than those collisions' share suggests, partly since it rests on modes with little other scattering, which are sampled coarsely. Tunnelling between modes gives 56% of it, or 1.0 W/(m K), which is left out of the shares of the heat above. Our own correction for the longest sound waves, which phono3py's mesh samples poorly, gives 5% of the conductivity. In grains of 100 nm, whose walls scatter every phonon, it is 1.75 W/(m K), or 96% as much. That includes 1.0 W/(m K) of tunnelling, which was calculated again with the walls' scattering added to the modes' widths. Of the heat in those grains, tunnelling aside, half is carried below 83 cm⁻¹ and nine tenths below 305, and the lowest three branches carry 44%. Tunnelling isn't calculated again for the mean values without four-phonon scattering and with one isotope of each element, but is held at 1.0 W/(m K).", "By the fitted force constants, the lowest optical mode at Γ is 51 cm⁻¹, with 42% of its kinetic energy on C (31% on C3), 30% on Cu, 15% on N and 12% on H; and the lowest mode of the waves that double the cell, at q = (1/2, 1/2, 0), is 28 cm⁻¹, with 35% of its kinetic energy on Cu, 34% on C (24% on C3) and 24% on N. Under 40 cm⁻¹ the fit can be off by tens of cm⁻¹, and can hide a weak instability. A mode can be low because its atoms are heavy, so these shares needn't show which atom is held most loosely.", "At 300 K its phonons are strongly damped. Heat then also shifts their frequencies, which is left out, and can change the value by a third or more. The widths and the four-phonon share may be too high, and the conductivity too low, since the crystal has stiff bonds, with phonons up to 3225 cm⁻¹, and where such bonds swing, as in a molecular ion, this method can overstate four-phonon scattering. Hydrogen's zero-point motion is large, and its effect on the force constants is left out. In our test, r²SCAN gave LiH 1.5 times its measured conductivity, and NaH 3 times a pressed pellet's.", "In its harmonic spectrum, by frozen waves, a mode at Γ or on the zone's boundary is too soft, beside the calculation's noise, to be sure of its frequency or that it's real."]}, "run_times": {"this_property": ["Drawing of randomly displaced supercells: 3 s on 4 vCPUs (AMD EPYC).", "r²SCAN+rVV10 single point, 44 runs (spin-polarised): from 19 s (108 atoms, 6 k-points) to 92 s (180 atoms, 12 k-points) on 16 vCPUs (AMD EPYC), summing to 29 min.", "PBEsol+U single point, 2 runs (36 atoms, 36 k-points, spin-polarised): 8 s each on 16 vCPUs (AMD EPYC).", "PBEsol+U search for the lowest filling of the orbitals (36 atoms, 8 k-points, spin-polarised, light settings): 14 s on 4 vCPUs (AMD EPYC).", "PBEsol+U relaxation, 2 runs (36 atoms, spin-polarised): 18 s (105 k-points, 2 steps) and 29 s (36 k-points, 13 steps) on 16 vCPUs (AMD EPYC).", "PBEsol+U single point with band energies, 3 runs (36 atoms, 105 k-points, spin-polarised): from 20 s (bands at 34 k-points) to 30 s (bands at 48 k-points) on 16 vCPUs (AMD EPYC), summing to 78 s.", "PBEsol+U DFPT permittivity and Born charges with their ground state (36 atoms, 36 k-points, further k-points of its own for the field's response, spin-polarised): 46 s on 16 vCPUs (AMD EPYC).", "phono3py and FourPhonon, phonon Boltzmann transport with three-phonon scattering and randomly sampled four-phonon processes, after a fit of force constants to given forces (36 atoms, 150 three-phonon q-points): 6.8 min on 16 vCPUs (AMD EPYC).", "Together these used 10 vCPU-hours."]}}